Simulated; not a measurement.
{"formula": "Ag2ZnSnS4", "space_group": "I-42m", "property": "core-level shift in X-ray photoemission", "of": {"line": "S 2p", "reference": "2H-TaS₂, in space group 194"}, "method": {"name": "r²SCAN without spin–orbit coupling, with a core electron taken out of one atom in a supercell of 64 atoms, and the valence electrons relaxed (ΔSCF). Our own script subtracts the reference crystal's result", "program": "VASP 6.6.1, with our DFT code and pydefect 0.10.1 for a charged supercell's images", "known_error": "In our tests on 31 lines of mostly covalent crystals with a gap and no oxygen or halogen, it missed the measured shifts by 0.3 eV on average, usually too high, and by about 0.9 in diamond, AlN and ZnS, while in ionic oxides most shifts were about 1 eV too high."}, "notes": ["The hole leaves the supercell charged. The screening part includes a correction of +0.26 eV for its periodic images, with the electrons' permittivity of 6.8 to 7.1 that our DFT code gives in r²SCAN.", "Counted from the valence band's top, as the known error's measurements of such crystals are too, a shift tells as much of that top as of the atom's charge. Counted from the Fermi level, as most spectra are, the line would lie higher by up to that top's real distance from the conduction band. The top is r²SCAN's, whose error differs between kinds of state, so a small shift between two crystals with unlike tops may be the functional's.", "A positive shift is a higher binding energy than the reference's. The initial-state part is from the level's depth in the ground state, and the screening part is positive where the hole is screened less well than in the reference. Satellites, vibrations and surfaces are left out.", "The level's depth is from the crystal's own cell, and the screening part from two runs of the supercell with the same settings, with the hole and without. There the hole's atom is a species of its own, and the others may have softer PAW files.", "The reference was calculated at its measured structure.", "The remaining notes are on the crystal's structure and ground state.", "A real form can lie above another if it is made at high pressure or temperature. DFT can also misrank two forms, as r²SCAN puts rutile above anatase, and hcp Co above bcc.", "r²SCAN puts Cu's and Ag's filled d levels too high, so such a compound's gap is typically 0.6 to 1.1 eV too narrow, and can close."], "caution": "The crystal's structure or ground state is in some doubt; see the notes after the results.", "values": {"binding_energy_from_the_valence_band_top_eV": 161.5, "binding_energy_shift_eV": 0.69, "initial_state_part_eV": 0.24, "screening_part_eV": 0.45, "counted_from": "the valence band's top", "reference_counted_from": "the Fermi level"}, "structure": {"cell": {"a": 5.48, "c": 12.211}, "sites": [["Ag", "4d", 0, 0.5, 0.25], ["Zn", "2a", 0, 0, 0], ["Sn", "2b", 0, 0, 0.5], ["S", "8i", 0.2443, 0.2443, 0.1145]], "relaxed_in": "r²SCAN", "starting_structure": "a calculated one from the Materials Project"}, "ground_state": {"method": "r²SCAN", "program": "our DFT code", "energy_above_hull_meV_per_atom": 20, "magnetic_order": "none"}, "notes_on_the_results": {"notes": ["The remaining notes are on the crystal's structure and ground state.", "The crystal lies 20 meV per atom above another structure of this formula, one from Alexandria in space group I-4."]}, "run_times": {"this_property": ["Our DFT code, r²SCAN DFPT permittivity and Born charges with their ground state (8 atoms, 200 k-points, 960-point non-uniform k-mesh for the field's response in a reduced basis): 9.3 min on 16 vCPUs (AMD EPYC).", "pydefect, image-charge correction: 2 s on 4 vCPUs (Intel Xeon).", "Its runs, timed or not, include those on its reference."]}}